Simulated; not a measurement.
{"formula": "InSi23", "space_group": "Pm-3n", "property": "shifts of the vibrations at Γ with pressure", "method": {"name": "harmonic modes at Γ, from force constants by perturbation theory in r²SCAN, in cells with 2% less and more volume, with the shape and atoms relaxed", "program": "The DFT code, with our own scripts for the modes and their slopes", "known_error": "In our only test on a metal, Sb, the slope was nearly twice the measured one, while in 14 insulators without moments, half of 62 measured slopes, all under 10 cm⁻¹ per GPa, were met within 0.4."}, "notes": ["A Grüneisen parameter is −d ln ν/d ln V, and a slope is that times the frequency over the bulk modulus, both at zero pressure and 0 K.", "In our tests, two codes' Grüneisen parameters differed by up to 0.15 for lines above 170 cm⁻¹, and mostly by up to 0.4 for those from 90 to 150, and none under 90 was compared. For a line near 90 cm⁻¹ that pressure softens fast, they were −5.9 and −4.4.", "In our tests on 20 non-magnetic metals in r²SCAN, 1.5 times the k-points along each axis changed the highest line's Grüneisen parameter by 3% or less in 18, and by 10 and 14% in the other two.", "The k-points can move a metal's low modes far: in our tests a denser mesh raised one by half in one metal, and made a large imaginary one real in another."], "caution": "Some of these results are doubtful; see the notes after them.", "values": {"highest_mode_slope_cm-1_per_GPa": 9.0, "highest_mode_gruneisen_parameter": 1.58, "least_gruneisen_parameter_of_modes_from_50_cm-1": -0.88, "modes": [{"frequency_cm-1": 62, "symmetry": "T2u", "allowed_in": "neither Raman nor infrared", "gruneisen_parameter": 2.4, "slope_cm-1_per_GPa": 1.8, "kinetic_energy_and_motion": "In 99%"}, {"frequency_cm-1": 67, "symmetry": "T1u", "allowed_in": "infrared", "gruneisen_parameter": 2.1, "slope_cm-1_per_GPa": 1.8, "kinetic_energy_and_motion": "In 84%, Si 16%"}, {"frequency_cm-1": 115, "symmetry": "T2g", "allowed_in": "Raman", "gruneisen_parameter": -0.5, "slope_cm-1_per_GPa": -0.7, "kinetic_energy_and_motion": "Si 100%"}, {"frequency_cm-1": 135, "symmetry": "T1g", "allowed_in": "neither Raman nor infrared", "gruneisen_parameter": -0.3, "slope_cm-1_per_GPa": -0.5, "kinetic_energy_and_motion": "Si 100%"}, {"frequency_cm-1": 141, "symmetry": "T1g", "allowed_in": "neither Raman nor infrared", "gruneisen_parameter": -0.8, "slope_cm-1_per_GPa": -1.3, "kinetic_energy_and_motion": "Si 100%"}, {"frequency_cm-1": 145, "symmetry": "T2u", "allowed_in": "neither Raman nor infrared", "gruneisen_parameter": -0.3, "slope_cm-1_per_GPa": -0.5, "kinetic_energy_and_motion": "Si 100%"}, {"frequency_cm-1": 150, "symmetry": "T1u", "allowed_in": "infrared", "gruneisen_parameter": -0.1, "slope_cm-1_per_GPa": -0.1, "kinetic_energy_and_motion": "Si 100%"}, {"frequency_cm-1": 152, "symmetry": "Eg", "allowed_in": "Raman", "gruneisen_parameter": -0.5, "slope_cm-1_per_GPa": -0.9, "kinetic_energy_and_motion": "Si 100%"}, {"frequency_cm-1": 154, "symmetry": "A2u", "allowed_in": "neither Raman nor infrared", "gruneisen_parameter": -0.4, "slope_cm-1_per_GPa": -0.8, "kinetic_energy_and_motion": "Si 100%"}, {"frequency_cm-1": 161, "symmetry": "Eu", "allowed_in": "neither Raman nor infrared", "gruneisen_parameter": -0.8, "slope_cm-1_per_GPa": -1.7, "kinetic_energy_and_motion": "Si 100%"}, {"frequency_cm-1": 171, "symmetry": "T1g", "allowed_in": "neither Raman nor infrared", "gruneisen_parameter": -0.43, "slope_cm-1_per_GPa": -0.9, "kinetic_energy_and_motion": "Si 100%"}, {"frequency_cm-1": 172, "symmetry": "T2u", "allowed_in": "neither Raman nor infrared", "gruneisen_parameter": -0.36, "slope_cm-1_per_GPa": -0.8, "kinetic_energy_and_motion": "Si 100%"}, {"frequency_cm-1": 174, "symmetry": "T2g", "allowed_in": "Raman", "gruneisen_parameter": -0.4, "slope_cm-1_per_GPa": -0.8, "kinetic_energy_and_motion": "Si 100%"}, {"frequency_cm-1": 179, "symmetry": "T1u", "allowed_in": "infrared", "gruneisen_parameter": -0.42, "slope_cm-1_per_GPa": -0.9, "kinetic_energy_and_motion": "Si 100%"}, {"frequency_cm-1": 183, "symmetry": "A2g", "allowed_in": "neither Raman nor infrared", "gruneisen_parameter": -0.56, "slope_cm-1_per_GPa": -1.2, "kinetic_energy_and_motion": "Si 100%"}, {"frequency_cm-1": 183, "symmetry": "Eu", "allowed_in": "neither Raman nor infrared", "gruneisen_parameter": -0.73, "slope_cm-1_per_GPa": -1.6, "kinetic_energy_and_motion": "Si 100%"}, {"frequency_cm-1": 185, "symmetry": "T2g", "allowed_in": "Raman", "gruneisen_parameter": -0.88, "slope_cm-1_per_GPa": -2.0, "kinetic_energy_and_motion": "Si 100%"}, {"frequency_cm-1": 188, "symmetry": "T1g", "allowed_in": "neither Raman nor infrared", "gruneisen_parameter": -0.74, "slope_cm-1_per_GPa": -1.7, "kinetic_energy_and_motion": "Si 100%"}, {"frequency_cm-1": 197, "symmetry": "T1u", "allowed_in": "infrared", "gruneisen_parameter": -0.58, "slope_cm-1_per_GPa": -1.4, "kinetic_energy_and_motion": "Si 100%"}, {"frequency_cm-1": 224, "symmetry": "Eg", "allowed_in": "Raman", "gruneisen_parameter": 0.98, "slope_cm-1_per_GPa": 2.6, "kinetic_energy_and_motion": "Si 100%"}, {"frequency_cm-1": 234, "symmetry": "A2g", "allowed_in": "neither Raman nor infrared", "gruneisen_parameter": 1.27, "slope_cm-1_per_GPa": 3.6, "kinetic_energy_and_motion": "Si 100%"}, {"frequency_cm-1": 244, "symmetry": "T2u", "allowed_in": "neither Raman nor infrared", "gruneisen_parameter": 0.91, "slope_cm-1_per_GPa": 2.7, "kinetic_energy_and_motion": "Si 100%"}, {"frequency_cm-1": 299, "symmetry": "Eg", "allowed_in": "Raman", "gruneisen_parameter": 1.51, "slope_cm-1_per_GPa": 5.5, "kinetic_energy_and_motion": "Si 100%"}, {"frequency_cm-1": 303, "symmetry": "T2g", "allowed_in": "Raman", "gruneisen_parameter": 0.95, "slope_cm-1_per_GPa": 3.5, "kinetic_energy_and_motion": "Si 100%"}, {"frequency_cm-1": 305, "symmetry": "T1u", "allowed_in": "infrared", "gruneisen_parameter": 0.85, "slope_cm-1_per_GPa": 3.1, "kinetic_energy_and_motion": "Si 100%"}, {"frequency_cm-1": 324, "symmetry": "A1u", "allowed_in": "neither Raman nor infrared", "gruneisen_parameter": 0.73, "slope_cm-1_per_GPa": 2.9, "kinetic_energy_and_motion": "Si 100%"}, {"frequency_cm-1": 325, "symmetry": "T2u", "allowed_in": "neither Raman nor infrared", "gruneisen_parameter": 1.13, "slope_cm-1_per_GPa": 4.4, "kinetic_energy_and_motion": "Si 100%"}, {"frequency_cm-1": 333, "symmetry": "A1g", "allowed_in": "Raman", "gruneisen_parameter": 1.16, "slope_cm-1_per_GPa": 4.7, "kinetic_energy_and_motion": "Si 100%"}, {"frequency_cm-1": 354, "symmetry": "T1g", "allowed_in": "neither Raman nor infrared", "gruneisen_parameter": 0.89, "slope_cm-1_per_GPa": 3.8, "kinetic_energy_and_motion": "Si 100%"}, {"frequency_cm-1": 364, "symmetry": "T2u", "allowed_in": "neither Raman nor infrared", "gruneisen_parameter": 1.06, "slope_cm-1_per_GPa": 4.6, "kinetic_energy_and_motion": "Si 100%"}, {"frequency_cm-1": 372, "symmetry": "T1u", "allowed_in": "infrared", "gruneisen_parameter": 1.04, "slope_cm-1_per_GPa": 4.7, "kinetic_energy_and_motion": "Si 100%"}, {"frequency_cm-1": 378, "symmetry": "A2g", "allowed_in": "neither Raman nor infrared", "gruneisen_parameter": 1.66, "slope_cm-1_per_GPa": 7.5, "kinetic_energy_and_motion": "Si 100%; stretches Si–Si"}, {"frequency_cm-1": 382, "symmetry": "A2u", "allowed_in": "neither Raman nor infrared", "gruneisen_parameter": 0.67, "slope_cm-1_per_GPa": 3.1, "kinetic_energy_and_motion": "Si 100%"}, {"frequency_cm-1": 405, "symmetry": "T2g", "allowed_in": "Raman", "gruneisen_parameter": 1.23, "slope_cm-1_per_GPa": 6.0, "kinetic_energy_and_motion": "Si 100%; stretches Si–Si"}, {"frequency_cm-1": 409, "symmetry": "T1u", "allowed_in": "infrared", "gruneisen_parameter": 1.51, "slope_cm-1_per_GPa": 7.5, "kinetic_energy_and_motion": "Si 100%; stretches Si–Si"}, {"frequency_cm-1": 410, "symmetry": "Eg", "allowed_in": "Raman", "gruneisen_parameter": 1.54, "slope_cm-1_per_GPa": 7.6, "kinetic_energy_and_motion": "Si 100%; stretches Si–Si"}, {"frequency_cm-1": 413, "symmetry": "T1g", "allowed_in": "neither Raman nor infrared", "gruneisen_parameter": 1.37, "slope_cm-1_per_GPa": 6.8, "kinetic_energy_and_motion": "Si 100%; stretches Si–Si"}, {"frequency_cm-1": 427, "symmetry": "A1g", "allowed_in": "Raman", "gruneisen_parameter": 1.82, "slope_cm-1_per_GPa": 9.4, "kinetic_energy_and_motion": "Si 100%; stretches Si–Si"}, {"frequency_cm-1": 429, "symmetry": "Eg", "allowed_in": "Raman", "gruneisen_parameter": 1.55, "slope_cm-1_per_GPa": 8.0, "kinetic_energy_and_motion": "Si 100%; stretches Si–Si"}, {"frequency_cm-1": 436, "symmetry": "T2u", "allowed_in": "neither Raman nor infrared", "gruneisen_parameter": 1.24, "slope_cm-1_per_GPa": 6.5, "kinetic_energy_and_motion": "Si 100%; stretches Si–Si"}, {"frequency_cm-1": 439, "symmetry": "T1u", "allowed_in": "infrared", "gruneisen_parameter": 1.3, "slope_cm-1_per_GPa": 6.9, "kinetic_energy_and_motion": "Si 100%; stretches Si–Si"}, {"frequency_cm-1": 442, "symmetry": "T2g", "allowed_in": "Raman", "gruneisen_parameter": 1.36, "slope_cm-1_per_GPa": 7.3, "kinetic_energy_and_motion": "Si 100%; stretches Si–Si"}, {"frequency_cm-1": 449, "symmetry": "A1u", "allowed_in": "neither Raman nor infrared", "gruneisen_parameter": 1.08, "slope_cm-1_per_GPa": 5.8, "kinetic_energy_and_motion": "Si 100%; stretches Si–Si"}, {"frequency_cm-1": 450, "symmetry": "T2u", "allowed_in": "neither Raman nor infrared", "gruneisen_parameter": 1.15, "slope_cm-1_per_GPa": 6.2, "kinetic_energy_and_motion": "Si 100%; stretches Si–Si"}, {"frequency_cm-1": 452, "symmetry": "T1u", "allowed_in": "infrared", "gruneisen_parameter": 1.14, "slope_cm-1_per_GPa": 6.2, "kinetic_energy_and_motion": "Si 100%; stretches Si–Si"}, {"frequency_cm-1": 453, "symmetry": "Eu", "allowed_in": "neither Raman nor infrared", "gruneisen_parameter": 1.0, "slope_cm-1_per_GPa": 5.5, "kinetic_energy_and_motion": "Si 100%; stretches Si–Si"}, {"frequency_cm-1": 454, "symmetry": "T2g", "allowed_in": "Raman", "gruneisen_parameter": 1.07, "slope_cm-1_per_GPa": 5.9, "kinetic_energy_and_motion": "Si 100%; stretches Si–Si"}, {"frequency_cm-1": 454, "symmetry": "T1g", "allowed_in": "neither Raman nor infrared", "gruneisen_parameter": 1.08, "slope_cm-1_per_GPa": 5.9, "kinetic_energy_and_motion": "Si 100%; stretches Si–Si"}, {"frequency_cm-1": 455, "symmetry": "T2u", "allowed_in": "neither Raman nor infrared", "gruneisen_parameter": 1.67, "slope_cm-1_per_GPa": 9.2, "kinetic_energy_and_motion": "Si 100%; stretches Si–Si"}, {"frequency_cm-1": 455, "symmetry": "A1g", "allowed_in": "Raman", "gruneisen_parameter": 1.23, "slope_cm-1_per_GPa": 6.8, "kinetic_energy_and_motion": "Si 100%; stretches Si–Si"}, {"frequency_cm-1": 457, "symmetry": "Eu", "allowed_in": "neither Raman nor infrared", "gruneisen_parameter": 1.05, "slope_cm-1_per_GPa": 5.8, "kinetic_energy_and_motion": "Si 100%; stretches Si–Si"}, {"frequency_cm-1": 458, "symmetry": "T2g", "allowed_in": "Raman", "gruneisen_parameter": 1.15, "slope_cm-1_per_GPa": 6.4, "kinetic_energy_and_motion": "Si 100%; stretches Si–Si"}, {"frequency_cm-1": 458, "symmetry": "T2u", "allowed_in": "neither Raman nor infrared", "gruneisen_parameter": 1.34, "slope_cm-1_per_GPa": 7.4, "kinetic_energy_and_motion": "Si 100%; stretches Si–Si"}, {"frequency_cm-1": 459, "symmetry": "Eg", "allowed_in": "Raman", "gruneisen_parameter": 1.26, "slope_cm-1_per_GPa": 7.0, "kinetic_energy_and_motion": "Si 100%; stretches Si–Si"}, {"frequency_cm-1": 459, "symmetry": "T1g", "allowed_in": "neither Raman nor infrared", "gruneisen_parameter": 1.16, "slope_cm-1_per_GPa": 6.4, "kinetic_energy_and_motion": "Si 100%; stretches Si–Si"}, {"frequency_cm-1": 459, "symmetry": "T1u", "allowed_in": "infrared", "gruneisen_parameter": 1.83, "slope_cm-1_per_GPa": 10.1, "kinetic_energy_and_motion": "Si 100%; stretches Si–Si"}, {"frequency_cm-1": 467, "symmetry": "A2g", "allowed_in": "neither Raman nor infrared", "gruneisen_parameter": 1.68, "slope_cm-1_per_GPa": 9.5, "kinetic_energy_and_motion": "Si 100%; stretches Si–Si"}, {"frequency_cm-1": 469, "symmetry": "Eg", "allowed_in": "Raman", "gruneisen_parameter": 1.58, "slope_cm-1_per_GPa": 9.0, "kinetic_energy_and_motion": "Si 100%; stretches Si–Si"}], "bulk_modulus_GPa": 83}, "structure": {"cell": {"a": 10.21}, "sites": [["In", "2a", 0, 0, 0], ["Si", "6c", 0.25, 0, 0.5], ["Si", "16i", 0.1836, 0.1836, 0.1836], ["Si", "24k", 0, 0.3083, 0.1173]], "relaxed_in": "r²SCAN", "starting_structure": "a calculated one from the Alexandria database"}, "ground_state": {"method": "r²SCAN", "program": "dft", "energy_above_hull_meV_per_atom": 118, "magnetic_order": "none"}, "notes_on_the_results": {"notes": ["If it's really a metal, free electrons largely hide the infrared lines.", "A separate calculation of its harmonic spectrum, by frozen waves, found no imaginary mode at its own wavevectors.", "The remaining notes are on the crystal's structure and ground state.", "The ground state's Fermi level lies about 0.3 eV above a gap of about 1.0 eV, with 2 electrons between them for every 48 atoms."]}, "run_times": {"this_property": ["r²SCAN relaxation in a fixed cell, 3 runs (48 atoms, 5×5×5 k-mesh): from 15 s (2 steps) to 32 s (3 steps) on 16 vCPUs (AMD EPYC), summing to 78 s.", "r²SCAN DFPT Γ-point phonons with their ground state, 3 runs (48 atoms, 5×5×5 k-mesh): 74 min to 2.2 h each on 16 vCPUs, summing to 5.5 h.", "Together these used 88 vCPU-hours."]}}